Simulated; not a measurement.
{"formula": "KCa2Fe4As4F2", "space_group": "I4/mmm", "property": "altermagnetism and spin splitting", "method": {"name": "r²SCAN", "program": "dft", "known_error": "Its classing of a given order agreed with a second analysis for all 137 antiferromagnets in our tests, so it is as sure as the calculated order and structure."}, "notes": ["These values belong to the calculated collinear order, which may well not be the real one, and another order would have others.", "In the calculated order, spins are opposed in half of the Fe–Fe pairs at 2.76 Å and in all at 3.90 Å. The real crystal's pattern can be another.", "The remaining notes are on the crystal's structure and ground state.", "In square sheets of Fe in tetrahedra, r²SCAN gives moments that are too large, and often a gap. Real crystals with such sheets are mostly metals, with smaller moments or, as in FeSe and LiFeAs, no magnetic order.", "r²SCAN can give a metal moments that are too large, or that the real one lacks, and can choose the wrong order."], "caution": "The crystal's structure or ground state is in some doubt; see the notes after the results.", "structure": {"cell": {"a": 3.905, "c": 31.34}, "sites": [["K", "2a", 0, 0, 0], ["Ca", "4e", 0, 0, 0.2912], ["Fe", "8g", 0, 0.5, 0.1119], ["As", "4e", 0, 0, 0.1591], ["As", "4e", 0, 0, 0.4336], ["F", "4d", 0, 0.5, 0.25]], "relaxed_in": "r²SCAN", "starting_structure": "a calculated one from the Open Quantum Materials Database"}, "values": {"is_altermagnet": false, "largest_spin_moment_within_a_sphere_μB": 2.88, "best_other_order_less_best_altermagnet_meV_per_magnetic_atom": -99}, "ground_state": {"method": "r²SCAN", "program": "dft", "energy_above_hull_meV_per_atom": 18, "magnetic_order": "antiferromagnetic"}, "notes_on_the_results": {"notes": ["It isn't an altermagnet, since a translation takes one spin's atoms to the other's, which makes the two spins' bands the same at every k-point. Of the orders that were searched, the best altermagnet lies 99 meV per Fe higher. That compares the best order of each sort on the structure and k-points of the search's rougher runs, and so leaves out what each gains by relaxing.", "The remaining notes are on the crystal's structure and ground state.", "In its magnetic order, a distortion strains the crystal by up to 1.5%, which is averaged out in the structure that is given."]}}